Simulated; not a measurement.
{"material": "bilayer InSb₂S₄Cl", "family": "bilayers of layered halides, oxides and other crystals", "design": {"layer": "InSb2S4Cl"}, "joint": "bilayer InSb₂S₄Cl", "method": "Two layers in vacuum, at 0 K, with their atoms and lattice relaxed in r²SCAN+rVV10 (PAW, 500 eV, and 700 eV for the lattice). They are also pressed up to 1.2 Å closer and relaxed again, and the lower minimum is kept. Stiffnesses are those between the layers' centres of mass, with each plane of atoms free to move as a whole, and that for shear is the mean of two directions. The parted layers keep the joint's lattice. Where a crystal has two unlike gaps that alternate, only one is calculated. Band gaps are found on a k-mesh, where any spin–orbit shift is r²SCAN's, and any shift to HSE06 is interpolated from a mesh that may be coarser. Energies and forces have no spin–orbit coupling or dipole correction. No other stacking, magnetic order or charge-density wave is sought.", "check_against_measurements": {"summary": "The gap was compared with those of 43 bulk crystals (Crystallography Open Database), 36 of them with halogens outermost. On the 40 that gave a value it was 0.02 Å too wide on average, and 0.11 Å off in a change between two of them, against 1.0 Å for predicting none. Only three had gaps under 2 Å, which came out about 0.16 Å too narrow, and without them the error is 0.09 Å against 0.46. All but one had at most 8 atoms in a layer's cell, as only half of the list does. The comparison leaves out hydroxides, which are unchecked, and five layers with pnictogens outermost that had been compared earlier, one of which was 1.1 Å wider than its bulk crystal. The stiffnesses were compared with 13 crystals' each, nearly all from a bulk crystal's elastic constants or vibrations, which needn't be a bilayer's. A change in the shear stiffness was off by a factor of 2.3, against 2.7 for predicting none, and one in the normal stiffness by a factor of 2.6, which is no better than predicting none. Without that same pnictogen the factors are 1.5 and 1.9. The work of separation is unchecked.", "properties": {"gap between the layers": {"bar": "met", "least_change_taken_as_resolved": "0.35 Å"}}, "failed": {"normal stiffness": "an error in a change of 0.96 in the logarithm, against a bar of 0.25 and 0.88 for predicting no change"}}, "start": "The layers began as they lie in a measured crystal, of space group 12 (the Crystallography Open Database's entry 4001459; Wang and Hwu, Chemistry of Materials, 2007). Their gap began at 1.71 Å. Once relaxed, they were pressed 1.2 Å closer and relaxed again, which led to the same energy, within 0.002 J/m².", "spins": "The calculation has no spin polarisation.", "k_mesh": [14, 3], "values": {"normal_stiffness_GPa_per_nm": 87.8, "breathing_mode_per_cm": 45.9, "breathing_mode_share_of_rigid_motion": 0.56, "shear_stiffness_GPa_per_nm": 17.9, "shear_modes_per_cm": [19.4, 19.5], "gap_between_outermost_nuclei_angstrom": 1.751, "nearest_atoms": "S–Sb", "nearest_distance_angstrom": 3.3, "work_of_separation_J_per_m2": 0.402, "rigid_pull_angstrom_and_J_per_m2": [[-0.36, 0.096], [-0.18, 0.0202], [0.0, 0.0], [0.18, 0.0144], [0.36, 0.0486], [0.54, 0.0928], [0.72, 0.1405], [0.9, 0.1878], [1.08, 0.2323]], "one_layer_as_it_lies_in_the_joint": {"method": "HSE06 plus r²SCAN's spin–orbit shift", "band_gap_eV": 1.14}, "bilayer": {"method": "HSE06 plus r²SCAN's spin–orbit shift", "band_gap_eV": 2.26}}, "structure_before_relaxing": {"lattice_angstrom": [[3.852, 0.0, 0.0], [0.0, 17.7316, 0.0], [0.0, 0.0, 25.92]], "symbols": ["In", "In", "Cl", "S", "S", "S", "Cl", "S", "Sb", "Sb", "S", "S", "S", "S", "Sb", "Sb", "In", "In", "Cl", "S", "S", "S", "Cl", "S", "Sb", "Sb", "S", "S", "S", "S", "Sb", "Sb"], "positions_angstrom": [[0.0, 3.28, 9.803], [1.926, 6.308, 10.421], [1.926, 2.482, 8.119], [0.0, 5.635, 8.822], [0.0, 0.921, 10.909], [1.926, 3.953, 11.401], [0.0, 7.105, 12.104], [1.926, 8.666, 9.314], [1.926, 17.278, 9.89], [0.0, 10.041, 10.334], [0.0, 14.958, 9.363], [1.926, 16.117, 12.071], [0.0, 11.202, 8.152], [1.926, 12.361, 10.86], [1.926, 13.006, 8.48], [0.0, 14.313, 11.743], [1.926, 11.424, 15.499], [0.0, 14.452, 16.117], [0.0, 10.626, 13.816], [1.926, 13.779, 14.519], [1.926, 9.065, 16.606], [0.0, 12.097, 17.098], [1.926, 15.249, 17.801], [0.0, 16.81, 15.011], [0.0, 7.691, 15.586], [1.926, 0.453, 16.03], [1.926, 5.371, 15.06], [0.0, 6.53, 17.768], [1.926, 1.614, 13.849], [0.0, 2.773, 16.557], [0.0, 3.419, 14.177], [1.926, 4.725, 17.44]], "layer": [0, 0, 0, 0, 0, 0, 0, 0, 0, 0, 0, 0, 0, 0, 0, 0, 1, 1, 1, 1, 1, 1, 1, 1, 1, 1, 1, 1, 1, 1, 1, 1]}, "structure": {"lattice_angstrom": [[3.8292, 0.0, 0.0], [0.0, 17.81, 0.0], [0.0, 0.0, 25.92]], "symbols": ["In", "In", "Cl", "S", "S", "S", "Cl", "S", "Sb", "Sb", "S", "S", "S", "S", "Sb", "Sb", "In", "In", "Cl", "S", "S", "S", "Cl", "S", "Sb", "Sb", "S", "S", "S", "S", "Sb", "Sb"], "positions_angstrom": [[0.0, 3.298, 9.812], [1.915, 6.25, 10.298], [1.915, 2.365, 8.222], [0.0, 5.579, 8.748], [0.0, 0.91, 10.944], [1.915, 3.97, 11.459], [0.0, 7.168, 12.01], [1.915, 8.65, 9.221], [1.915, 17.373, 9.927], [0.0, 9.97, 10.279], [0.0, 14.963, 9.392], [1.915, 16.147, 12.084], [0.0, 11.253, 8.137], [1.915, 12.385, 10.901], [1.915, 13.061, 8.566], [0.0, 14.326, 11.811], [1.915, 11.56, 15.622], [0.0, 14.512, 16.108], [0.0, 10.642, 13.91], [1.915, 13.84, 14.461], [1.915, 9.161, 16.699], [0.0, 12.231, 17.172], [1.915, 15.445, 17.698], [0.0, 16.9, 14.976], [0.0, 7.84, 15.641], [1.915, 0.437, 15.993], [1.915, 5.425, 15.019], [0.0, 6.557, 17.783], [1.915, 1.663, 13.836], [0.0, 2.847, 16.528], [0.0, 3.484, 14.109], [1.915, 4.749, 17.354]], "layer": [0, 0, 0, 0, 0, 0, 0, 0, 0, 0, 0, 0, 0, 0, 0, 0, 1, 1, 1, 1, 1, 1, 1, 1, 1, 1, 1, 1, 1, 1, 1, 1]}, "run_times": ["r²SCAN+rVV10 relaxation of the lattice in the DFT code, 2 runs (32 atoms): 574 to 1,277 s each on 16 vCPUs (AMD EPYC).", "r²SCAN+rVV10 relaxation, 3 runs (16 to 32 atoms): 31 to 399 s each on 16 vCPUs (AMD EPYC).", "r²SCAN+rVV10 single points, 33 runs (32 atoms): 84 to 1,079 s each on 16 vCPUs (AMD EPYC, Intel Xeon).", "r²SCAN+rVV10 band edges, 4 runs (16 to 32 atoms): 21 to 63 s each on 16 vCPUs (AMD EPYC, Intel Xeon).", "r²SCAN spin–orbit band edges, 2 runs (16 to 32 atoms): 122 to 255 s each on 60 vCPUs (Intel Xeon).", "HSE06 band edges, 2 runs (16 to 32 atoms): 496 to 2,092 s each on 16 vCPUs (AMD EPYC)."]}